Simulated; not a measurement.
{"material": "amorphous SiO₂/largely crystalline HfO₂ with an oxide layer of 75% Mg and 25% Ga", "family": "dipole layers between amorphous silica and largely crystalline hafnia", "design": {"dopant": "Ga", "codopant": "Mg", "share": 75}, "added_cations_1e14_per_cm2": {"Ga": 1.81, "Mg": 5.44}, "method": "Learned potentials made this structure. NEP89 quenched the two films, and PET-MAD relaxed them, and then, with every mass set to 25 u, melted the middle of the stack at 5000 K, held it at 3200 K for 4.5 ps, cooled it to 1400 K in 9 ps and then to 100 K, and relaxed it. r²SCAN at 500 eV (PAW, Γ point, dipole correction) then relaxed it for up to 12 steps, towards 0.12 eV/Å. Atoms tagged 0 stayed where the potentials put them, and those tagged 2 moved as one body. The undoped stacks' and crystalline oxides' values were calculated beforehand in the DFT code, with the same PAW files. A threshold shift is the vacuum step of a blank, which is the same stack with a layer of HfO₂, less this stack's.", "check_against_measurements": "This method missed its check: for six elements, differences between mean shifts were 0.32 V off, where 0.25 was allowed and predicting no change gives 0.44. That supports a large change's direction, and not its size. The other quantities are unchecked. No measured shift was compared for Ga.", "limits": "There is no silicon channel, gate metal or fixed charge, and the layer was put at the interface by hand. The potentials have no explicit long-range electrostatics. PET-MAD's energies favour large dipoles more than r²SCAN's do, so it probably exaggerates differences between layers. The slab's free faces can set its gap. The melt's height is fixed by an assumed volume for each oxide, which the added thickness mostly repeats.", "note": "This is one small glass. Its step scatters from glass to glass by 0.6 to 1.2 V, depending on the layer, so only the mean of many is a prediction. A state's shares are as the DFT code divides it among the atoms, and another division would give other shares.", "zero_of_the_shifts": "The blank only adds HfO₂ to HfO₂, which should shift nothing, yet its vacuum step lies 0.26 ± 0.05 V from that of the stack with no layer, for an unknown cause. So the zero of these shifts is unsure by about that much, and those from the blank were mostly more negative than the measured ones. This layer's mean shift is negative from the blank and positive from the stack with no layer, so the calculation doesn't show which way it moves a threshold.", "threshold_shift_of_all_cells_V": {"mean": -0.257, "standard_error": 0.077, "cells": 128, "mean_from_the_stack_with_no_layer": 0.007}, "r2SCAN": {"vacuum_step_hafnia_less_silica_eV": -1.817, "slab_gap_eV": 3.589, "highest_filled_state_shares": {"Si": 0.04, "O": 0.95, "Hf": 0.0, "Ga": 0.0, "Mg": 0.01}, "lowest_empty_state_shares": {"Si": 0.0, "O": 0.42, "Hf": 0.58, "Ga": 0.0, "Mg": 0.0}, "threshold_shift_V": -0.325, "largest_force_left_eV_per_angstrom": 0.099, "dopants": {"Ga": {"effective_coordination_number": 3.86, "oxygen_bond_angstrom": 1.857, "share_of_its_oxygens_on_Si": 0.43, "share_of_its_oxygens_on_Hf": 0.43}, "Mg": {"effective_coordination_number": 4.26, "oxygen_bond_angstrom": 2.003, "share_of_its_oxygens_on_Si": 0.52, "share_of_its_oxygens_on_Hf": 0.67}}, "Si_O_Si_bridges": 40, "oxygens_on_one_Si": 16, "O_O_bonds": 0}, "structure_from_the_learned_potentials": {"cell_angstrom": [10.5, 10.5, 28.0], "elements": "Si Si O O O Si O Si Si O O Si O O Si O O O O O O Si O O Si Si Si Si O O O Si O O O O Si O Si O O O O O Si O O O Si O O Si O Si O O Si O O O Si O Si O O O O O Si O Si O Hf O Hf O O O O O O O O O Hf Hf Hf Hf O O O O O O O Hf Hf Hf O O O O O Hf Hf O O O O Hf O Hf O O O Hf O Hf Hf O Hf O O Hf O O O O Hf Hf Hf O Hf O O O O O Hf O Hf O O O O Ga O Mg Ga O O Mg Mg Mg O Mg Mg O O O O", "tags": "11010011101110000100101101000010011000100000001101111100010111110011101111111111112121212122211211222122222122221212212212121221212111212111122211111111111111111", "positions_angstrom": [[7.124, 6.708, 11.873], [5.683, 7.479, 9.432], [6.332, 1.3, 5.092], [3.294, 3.113, 11.057], [5.314, 8.679, 8.299], [4.929, 1.329, 5.946], [3.088, 0.121, 12.286], [7.295, 3.969, 10.263], [0.351, 3.794, 15.456], [9.841, 3.925, 6.819], [5.724, 3.609, 10.049], [4.981, 0.261, 15.709], [0.784, 3.118, 11.28], [1.359, 10.039, 5.338], [8.41, 9.022, 7.286], [3.289, 8.158, 5.519], [5.456, 6.79, 6.315], [7.376, 5.37, 11.032], [3.045, 9.826, 7.531], [9.927, 9.384, 6.857], [4.406, 6.541, 9.897], [8.284, 3.799, 7.28], [1.661, 0.868, 10.247], [3.456, 2.379, 17.004], [10.483, 0.13, 5.984], [9.585, 8.37, 12.596], [7.74, 1.018, 5.866], [6.879, 6.454, 7.01], [4.402, 2.863, 6.026], [0.426, 1.409, 6.854], [9.63, 1.015, 9.893], [3.821, 6.833, 6.298], [3.861, 0.31, 5.255], [7.598, 1.399, 13.467], [8.607, 7.146, 12.258], [8.003, 7.577, 6.681], [0.567, 2.962, 7.245], [3.082, 6.84, 7.776], [0.478, 1.932, 10.101], [7.867, 2.301, 6.853], [8.279, 9.181, 8.878], [9.19, 0.723, 5.112], [6.716, 6.516, 8.629], [3.444, 5.372, 5.671], [4.472, 10.071, 8.305], [1.948, 3.514, 6.671], [1.016, 0.106, 14.623], [4.117, 10.495, 9.823], [2.856, 9.693, 5.901], [9.166, 9.04, 14.015], [7.893, 2.84, 11.266], [3.351, 5.753, 8.937], [6.373, 7.811, 10.877], [7.132, 1.563, 11.948], [8.104, 3.951, 8.872], [0.556, 2.949, 8.863], [3.469, 4.04, 6.621], [9.29, 4.228, 15.573], [7.447, 10.14, 6.648], [5.746, 1.712, 15.783], [4.874, 3.253, 11.398], [2.256, 8.745, 10.558], [2.056, 4.182, 11.133], [2.294, 5.295, 12.296], [3.98, 4.497, 8.126], [5.157, 0.792, 7.479], [2.093, 5.193, 9.805], [7.4, 0.255, 10.973], [2.736, 10.231, 10.694], [7.414, 4.981, 6.585], [8.718, 10.171, 10.194], [9.558, 9.314, 11.27], [8.313, 4.724, 17.438], [6.716, 7.375, 16.2], [7.469, 7.941, 17.909], [5.799, 2.1, 19.186], [8.731, 0.914, 15.8], [7.83, 2.8, 17.473], [9.562, 8.407, 19.267], [0.611, 2.526, 14.449], [6.659, 5.576, 18.268], [0.732, 9.95, 17.208], [2.384, 9.474, 22.9], [5.9, 7.854, 19.242], [2.381, 2.79, 21.374], [2.742, 6.18, 16.203], [5.881, 8.039, 21.38], [0.407, 10.153, 19.206], [4.132, 6.635, 20.894], [7.333, 9.915, 17.825], [9.383, 9.47, 22.904], [7.631, 9.157, 21.087], [2.381, 1.414, 22.846], [6.565, 4.34, 15.553], [2.55, 2.777, 19.369], [4.134, 0.124, 22.471], [2.727, 9.054, 17.541], [7.583, 1.206, 18.595], [2.382, 6.664, 22.849], [0.632, 9.157, 21.084], [0.635, 6.636, 20.893], [3.625, 7.575, 13.01], [0.632, 3.907, 21.081], [5.882, 2.791, 21.374], [7.633, 0.123, 22.472], [2.38, 4.222, 22.901], [7.63, 6.637, 20.893], [1.456, 4.948, 15.297], [4.131, 1.386, 20.89], [7.632, 5.374, 22.473], [0.634, 1.385, 20.888], [9.382, 2.79, 21.374], [9.575, 1.028, 18.806], [5.883, 4.218, 22.903], [4.436, 10.318, 17.232], [4.132, 5.374, 22.475], [7.633, 1.386, 20.89], [2.346, 1.367, 13.755], [0.633, 5.373, 22.472], [9.382, 6.661, 22.847], [0.085, 1.069, 16.117], [4.132, 3.908, 21.086], [1.81, 8.113, 19.09], [9.382, 8.04, 21.378], [1.974, 8.005, 15.922], [4.135, 9.16, 21.083], [9.382, 1.41, 22.843], [3.931, 7.399, 17.502], [2.383, 8.04, 21.377], [3.907, 1.458, 18.724], [0.633, 0.124, 22.47], [3.473, 2.883, 14.276], [4.86, 6.164, 18.771], [1.609, 5.666, 17.844], [5.881, 9.468, 22.908], [2.44, 0.059, 18.986], [9.383, 4.22, 22.901], [9.592, 4.799, 18.947], [4.608, 3.472, 15.765], [0.603, 2.93, 16.874], [0.102, 6.53, 18.762], [5.883, 1.408, 22.841], [7.633, 3.908, 21.084], [5.879, 6.659, 22.849], [0.57, 7.857, 12.941], [4.059, 5.818, 13.03], [5.056, 4.422, 12.476], [2.116, 3.734, 17.828], [6.242, 6.097, 15.02], [3.581, 0.197, 14.854], [4.31, 5.604, 14.934], [7.662, 2.561, 15.27], [0.596, 8.712, 14.704], [4.304, 9.32, 13.43], [9.121, 6.748, 17.362], [7.766, 10.239, 14.533], [2.055, 7.365, 11.843], [5.848, 9.752, 14.779], [5.511, 1.854, 11.941], [4.007, 4.824, 17.371], [6.267, 6.611, 13.253]]}, "structure_after_r2SCAN": {"cell_angstrom": [10.5, 10.5, 28.0], "elements": "Si Si O O O Si O Si Si O O Si O O Si O O O O O O Si O O Si Si Si Si O O O Si O O O O Si O Si O O O O O Si O O O Si O O Si O Si O O Si O O O Si O Si O O O O O Si O Si O Hf O Hf O O O O O O O O O Hf Hf Hf Hf O O O O O O O Hf Hf Hf O O O O O Hf Hf O O O O Hf O Hf O O O Hf O Hf Hf O Hf O O Hf O O O O Hf Hf Hf O Hf O O O O O Hf O Hf O O O O Ga O Mg Ga O O Mg Mg Mg O Mg Mg O O O O", "tags": "11010011101110000100101101000010011000100000001101111100010111110011101111111111112121212122211211222122222122221212212212121221212111212111122211111111111111111", "positions_angstrom": [[7.119, 6.659, 11.822], [5.673, 7.472, 9.424], [6.332, 1.3, 5.092], [3.292, 3.046, 10.946], [5.314, 8.679, 8.299], [4.929, 1.329, 5.946], [3.036, -0.007, 12.197], [7.273, 3.91, 10.24], [0.305, 3.578, 15.31], [9.841, 3.925, 6.819], [5.725, 3.499, 9.981], [4.984, 0.046, 15.594], [0.794, 3.04, 11.265], [1.359, 10.039, 5.338], [8.41, 9.022, 7.286], [3.289, 8.158, 5.519], [5.456, 6.79, 6.315], [7.316, 5.314, 10.991], [3.045, 9.826, 7.531], [9.927, 9.384, 6.857], [4.407, 6.514, 9.89], [8.284, 3.799, 7.28], [1.615, 0.784, 10.173], [3.455, 2.125, 16.878], [10.483, 0.13, 5.984], [9.607, 8.29, 12.494], [7.74, 1.018, 5.866], [6.879, 6.454, 7.01], [4.402, 2.863, 6.026], [0.426, 1.409, 6.854], [9.597, 1.017, 9.866], [3.821, 6.833, 6.298], [3.861, 0.31, 5.255], [7.596, 1.287, 13.417], [8.624, 7.088, 12.113], [8.003, 7.577, 6.681], [0.567, 2.962, 7.245], [3.082, 6.84, 7.776], [0.469, 1.892, 10.067], [7.867, 2.301, 6.853], [8.279, 9.181, 8.878], [9.19, 0.723, 5.112], [6.716, 6.516, 8.629], [3.444, 5.372, 5.671], [4.472, 10.071, 8.305], [1.948, 3.514, 6.671], [1.039, -0.091, 14.568], [4.105, 10.492, 9.813], [2.856, 9.693, 5.901], [9.177, 8.912, 13.929], [7.864, 2.789, 11.257], [3.341, 5.747, 8.929], [6.354, 7.793, 10.874], [7.114, 1.495, 11.91], [8.104, 3.951, 8.872], [0.556, 2.949, 8.863], [3.469, 4.04, 6.621], [9.234, 3.964, 15.43], [7.447, 10.14, 6.648], [5.756, 1.491, 15.705], [4.863, 3.154, 11.323], [2.272, 8.65, 10.427], [2.057, 4.108, 11.089], [2.302, 5.191, 12.268], [3.98, 4.497, 8.126], [5.157, 0.792, 7.479], [2.086, 5.181, 9.798], [7.386, 0.194, 10.94], [2.697, 10.149, 10.605], [7.414, 4.981, 6.585], [8.721, 10.156, 10.171], [9.594, 9.311, 11.23], [8.279, 4.489, 17.297], [6.682, 7.135, 16.156], [7.485, 7.684, 17.835], [5.784, 1.792, 19.052], [8.718, 0.707, 15.744], [7.818, 2.572, 17.378], [9.517, 8.101, 19.13], [0.578, 2.31, 14.317], [6.634, 5.299, 18.163], [0.705, 9.697, 17.09], [2.362, 9.127, 22.755], [5.87, 7.575, 19.112], [2.36, 2.443, 21.229], [2.7, 5.935, 16.058], [5.86, 7.692, 21.235], [0.395, 9.858, 19.078], [4.11, 6.288, 20.749], [7.334, 9.641, 17.696], [9.362, 9.123, 22.76], [7.61, 8.81, 20.942], [2.36, 1.066, 22.702], [6.554, 4.142, 15.464], [2.521, 2.462, 19.23], [4.112, -0.223, 22.327], [2.715, 8.785, 17.405], [7.583, 0.939, 18.434], [2.361, 6.317, 22.705], [0.611, 8.81, 20.939], [0.614, 6.289, 20.748], [3.63, 7.47, 12.892], [0.61, 3.56, 20.937], [5.861, 2.443, 21.23], [7.612, -0.224, 22.328], [2.358, 3.875, 22.756], [7.609, 6.29, 20.749], [1.368, 4.768, 15.145], [4.11, 1.039, 20.746], [7.611, 5.026, 22.328], [0.613, 1.038, 20.744], [9.361, 2.442, 21.229], [9.566, 0.759, 18.689], [5.862, 3.871, 22.758], [4.422, 10.062, 17.096], [4.11, 5.027, 22.33], [7.612, 1.038, 20.745], [2.322, 1.198, 13.671], [0.612, 5.026, 22.327], [9.361, 6.313, 22.702], [0.072, 0.852, 16.036], [4.111, 3.561, 20.941], [1.764, 7.832, 18.94], [9.361, 7.692, 21.233], [1.948, 7.759, 15.797], [4.114, 8.813, 20.938], [9.361, 1.062, 22.698], [3.894, 7.142, 17.377], [2.362, 7.693, 21.232], [3.892, 1.163, 18.58], [0.612, -0.223, 22.325], [3.454, 2.718, 14.172], [4.831, 5.897, 18.617], [1.615, 5.383, 17.714], [5.86, 9.121, 22.764], [2.426, -0.238, 18.866], [9.362, 3.873, 22.756], [9.569, 4.539, 18.811], [4.615, 3.241, 15.652], [0.587, 2.728, 16.735], [0.091, 6.241, 18.603], [5.862, 1.061, 22.697], [7.612, 3.561, 20.939], [5.858, 6.312, 22.704], [0.588, 7.759, 12.815], [4.061, 5.72, 12.934], [5.06, 4.322, 12.396], [2.122, 3.461, 17.702], [6.222, 5.902, 14.928], [3.602, 0.034, 14.722], [4.301, 5.428, 14.822], [7.689, 2.387, 15.168], [0.589, 8.524, 14.616], [4.321, 9.204, 13.282], [9.128, 6.476, 17.198], [7.756, 10.085, 14.433], [2.067, 7.266, 11.715], [5.86, 9.559, 14.652], [5.491, 1.764, 11.9], [3.99, 4.568, 17.229], [6.291, 6.528, 13.209]]}, "run_times": ["melt and quench of 2 cells with the learned potential PET-MAD, 64 runs (161 atoms): 2,047 to 5,762 s each on 4 vCPUs (AMD EPYC, Intel Xeon).", "r²SCAN relaxation, 128 runs (161 atoms): 95 to 1,109 s each on 16 vCPUs (AMD EPYC, Intel Xeon).", "HSE06 single point, 4 runs (161 atoms): 437 to 727 s each on 16 vCPUs (AMD EPYC, Intel Xeon)."]}